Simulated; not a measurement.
{"formula": "KCdZn2(BO3)2F", "space_group": "P-31c", "property": "refractive index and optical absorption", "method": {"name": "r²SCAN by independent particles, moved to HSE06's gap, without excitons, local fields, phonons or spin–orbit coupling", "program": "dft", "known_error": "In our tests on 54 crystals with direct gaps over 1.2 eV, it missed the refractive index measured below the gap by 3% on average, while Abbe numbers were about a quarter too high, and absorption near the edge was often only half the measured."}, "notes": ["The remaining notes are on the crystal's structure and ground state.", "The gap in r²SCAN is typically 20 to 30% too narrow, by our tests."], "values": {"refractive_index_at_long_wavelengths": 1.65, "electronic_permittivity": 2.74, "refractive_index_at_589_nm": 1.67, "refractive_index_at_589_nm_by_polarisation": {"across c": 1.7, "along c": 1.62}, "birefringence_at_long_wavelengths": 0.069, "birefringence_at_589_nm": 0.074, "abbe_number": 54, "onset_of_direct_absorption_at_1_per_μm_eV": 5.31, "onset_above_band_gap_eV": 0.68, "onset_of_direct_absorption_at_10_per_μm_eV": 6.35, "direct_absorption_at_589_nm_per_μm": 0, "efficiency_of_an_ideal_solar_cell_0.5_μm_thick_by_direct_absorption_percent": 0.0}, "structure": {"cell": {"a": 5.026, "c": 15.094}, "sites": [["K", "2a", 0, 0, 0.25], ["Cd", "2b", 0, 0, 0], ["Zn", "4f", "1/3", "2/3", 0.1165], ["B", "4f", "1/3", "2/3", 0.5953], ["O", "12i", 0.0671, 0.3856, 0.5956], ["F", "2c", "1/3", "2/3", 0.25]], "relaxed_in": "r²SCAN", "starting_structure": "a measured one from the Crystallography Open Database"}, "ground_state": {"method": "r²SCAN", "program": "dft", "energy_above_hull_meV_per_atom": 0, "magnetic_order": "none"}, "notes_on_the_results": {"notes": ["Every transition is moved up by 1.26 eV, which makes the least direct gap 5.02 eV, as in HSE06. The band gap in HSE06 is 4.64 eV, and without phonons nothing is absorbed between the two.", "The transition across r²SCAN's least direct gap, at Γ, is forbidden or nearly so: its Kane energy 2|p|²/m is under 0.01 eV. The first transition at that point whose mean Kane energy is 1 eV or more lies 0.29 eV higher.", "Some polarisation reaches 1 per μm at 5.30 eV, and at 6.01 eV all of them do, a spread of 0.70 eV. By axis, it is first reached at 5.30 eV across c and 6.01 eV along c.", "Up to 12 eV, the mean ε₂, smoothed, has a peak of 3.3 at 9.6 eV.", "The onsets share the error of HSE06's gap. In our tests on crystals other than halides to which it gave 4 to 6 eV, HSE06 missed 14 measured band gaps by 0.4 eV on average, nearly always too narrow, and 28 edges of absorption by as much, either way."]}, "run_times": {"this_property": ["HSE06 single point with band energies (26 atoms, 32 k-points, bands at 1 k-point): 36 s on 16 vCPUs (AMD EPYC).", "r²SCAN single point with independent-particle optics, 2 runs (26 atoms, 75 k-points): 26 s (1 k-point for the optics, 44 empty bands) and 6.0 min (74 empty bands) on 4 vCPUs (AMD EPYC).", "Together these used 36 vCPU-minutes."]}}